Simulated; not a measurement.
{"formula": "Li2YReN4", "space_group": "C2", "property": "electric field gradients and quadrupole couplings", "method": {"name": "r²SCAN", "program": "dft", "known_error": "In our tests on 74 crystals, 83 quadrupole couplings of various elements lay typically 10% from the measured ones, and within 25% four times in five, though small ones can be far off."}, "notes": ["The gradients are for atoms at rest. Vzz is the tensor's principal value of largest size. A coupling is the size of eQVzz/h, for the isotope's tabulated quadrupole moment Q (Stone, IAEA, INDC(NDS)-0833, 2021). A site's number counts its element's sites in the structure's order. The gradients are calculated with harder PAW data than usual, which can change the gradients at elements other than Re by about a tenth.", "Spin–orbit coupling is left out, which can move the gradients at and beside Re. In our tests it moved some heavy elements' by next to nothing, and Bi's in Bi₂Se₃ by over half.", "The remaining notes are on the crystal's structure and ground state.", "The gap in r²SCAN is typically 20 to 30% too narrow, by our tests."], "caution": "Some of these results are doubtful; see the notes after them.", "structure": {"cell": {"a": 10.975, "b": 6.926, "c": 7.801, "beta": 130.34}, "sites": [["Li", "4c", 0.0555, 0, 0.3168], ["Li", "4c", 0.2482, 0.759, 0.8201], ["Y", "4c", 0.0501, 0.5025, 0.3131], ["Re", "4c", 0.2429, 0.25, 0.8318], ["N", "4c", 0.0828, 0.2274, 0.8384], ["N", "4c", 0.0831, 0.7705, 0.875], ["N", "4c", 0.1991, 0.4798, 0.6871], ["N", "4c", 0.2466, 0.0384, 0.6937]], "relaxed_in": "r²SCAN", "starting_structure": "a calculated one from the Alexandria database"}, "values": {"sites": {"Li1": {"Vzz_1e21_V_per_m2": 0.2, "asymmetry": 0.34, "isotope": "7Li", "quadrupole_coupling_size_MHz": 0.198, "highest_NQR_line_MHz": 0.101}, "Li2": {"Vzz_1e21_V_per_m2": -0.107, "asymmetry": 0.71, "isotope": "7Li", "quadrupole_coupling_size_MHz": 0.104, "highest_NQR_line_MHz": 0.056}, "Y": {"Vzz_1e21_V_per_m2": 5.88, "asymmetry": 0.43}, "Re": {"Vzz_1e21_V_per_m2": 20.5, "asymmetry": 0.79, "Vzz_axis": "at 15° to its shortest bond (to N)", "isotope": "187Re", "quadrupole_coupling_size_MHz": 961, "highest_NQR_line_MHz": 263}, "N1": {"Vzz_1e21_V_per_m2": 0.79, "asymmetry": 0.6, "isotope": "14N", "quadrupole_coupling_size_MHz": 0.393, "highest_NQR_line_MHz": 0.354}, "N2": {"Vzz_1e21_V_per_m2": -1.16, "asymmetry": 0.53, "isotope": "14N", "quadrupole_coupling_size_MHz": 0.574, "highest_NQR_line_MHz": 0.506}, "N3": {"Vzz_1e21_V_per_m2": 1.86, "asymmetry": 0.97, "isotope": "14N", "quadrupole_coupling_size_MHz": 0.921, "highest_NQR_line_MHz": 0.914}, "N4": {"Vzz_1e21_V_per_m2": -1.21, "asymmetry": 0.4, "isotope": "14N", "quadrupole_coupling_size_MHz": 0.597, "highest_NQR_line_MHz": 0.508}}}, "ground_state": {"method": "r²SCAN", "program": "dft", "energy_above_hull_meV_per_atom": 80, "magnetic_order": "none"}, "notes_on_the_results": {"notes": ["By Löwdin's projections, Re's d orbitals hold 5.02 electrons, and dxy + dx²−y² − (dxz + dyz)/2 − dz² is +0.01, with z along the axis of Vzz. These counts move charge from anions to cations, so they compare only between sites with like neighbours, and to about 0.03 electron. A positive imbalance makes Vzz more positive, but uneven p orbitals, which aren't counted, often outweigh it.", "Where the asymmetry is near 1, Vzz's sign and axis say little."]}, "run_times": {"this_property": ["r²SCAN single point with electric field gradients (16 atoms, 180 k-points, 800 eV cutoff): 43 s on 16 vCPUs (Intel Xeon).", "r²SCAN single point (16 atoms, 180 k-points): 15 s on 16 vCPUs (Intel Xeon).", "Together these used 15 vCPU-minutes."]}}